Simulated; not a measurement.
{"material": "amorphous Si₆₅B₃₅ oxynitride with 65% N", "nominal_atomic_percent": {"B": 14.72, "N": 37.66, "O": 20.28, "Si": 27.34}, "how_its_cells_were_made": "The learned potential PET-MAD-S 1.6 cooled 6 melts of about 100 atoms (starting temperature 3900 to 4300 K) at 110 to 120 K/ps, with its pressure corrected to DFT's, to 45% of their starting temperature, and then to 300 K in a few ps. VASP, in r²SCAN+rVV10 without spin, then relaxed each glass's atoms and volume at 0 K. Springs kept the hot anions from pairing. So fast a quench leaves more disorder than a real glass has, and the composition may really crystallise or unmix.", "caution": "Some of these results are doubtful; see the notes after them.", "cell": "Number 3 of 6. One cell's values scatter about the glass's.", "atoms_in_the_cell": {"B": 15, "N": 39, "O": 20, "Si": 28}, "structure": {"method": "A learned potential's quench, last relaxed in r²SCAN+rVV10 by our DFT code.", "cubic_cell_side_angstrom": 10.778, "positions_angstrom": {"B": [[4.86, 0.73, 4.7], [9.02, 6.89, 5.65], [1.3, 10.13, 8.54], [1.02, 10.51, 2.15], [8.49, 6.08, 3.29], [8.63, 6.48, 10.05], [7.77, 10.61, 10.5], [1.38, 5.02, 9.22], [6.9, 5.72, 5.22], [9.74, 9.34, 6.02], [4.74, 0.94, 2.2], [8.91, 10.43, 1.91], [2.07, 8.5, 4.43], [6.33, 7.15, 9.73], [4.62, 4.23, 2.01]], "N": [[4.49, 2.83, 9.96], [4.38, 0.02, 5.92], [5.91, 5.41, 6.0], [7.33, 6.67, 10.64], [5.99, 1.71, 2.13], [8.35, 0.47, 0.97], [2.14, 9.07, 5.75], [0.43, 5.02, 4.77], [0.16, 10.61, 9.3], [9.4, 8.19, 5.21], [6.28, 7.29, 8.23], [5.42, 4.88, 0.88], [0.65, 5.1, 8.11], [10.22, 2.0, 4.15], [8.99, 5.08, 9.55], [7.31, 3.16, 10.73], [8.09, 6.12, 4.7], [4.82, 9.99, 8.86], [10.04, 2.42, 10.28], [5.54, 4.51, 8.6], [9.65, 6.19, 6.78], [3.99, 0.83, 0.89], [1.63, 6.08, 2.19], [5.53, 1.92, 7.55], [1.07, 8.7, 8.36], [9.39, 9.54, 2.69], [9.64, 7.33, 9.46], [2.29, 0.18, 7.84], [6.91, 0.01, 6.91], [0.88, 7.9, 3.77], [3.29, 3.68, 1.51], [5.93, 1.68, 4.82], [5.02, 7.5, 10.15], [9.31, 9.34, 7.38], [9.73, 6.67, 2.93], [1.81, 1.26, 5.64], [5.14, 4.07, 3.27], [8.31, 9.74, 9.56], [6.52, 0.61, 10.33]], "O": [[0.52, 0.81, 1.42], [7.78, 3.16, 3.57], [5.25, 9.52, 0.91], [1.21, 10.73, 3.49], [3.59, 7.8, 7.69], [8.1, 2.56, 6.08], [1.91, 2.19, 10.5], [3.16, 7.75, 1.05], [8.81, 1.2, 8.23], [3.08, 8.38, 3.52], [5.71, 7.25, 2.0], [4.26, 0.54, 3.43], [1.7, 6.66, 6.44], [1.87, 5.09, 10.38], [10.32, 10.44, 5.47], [0.61, 3.64, 1.45], [3.0, 2.96, 7.65], [0.44, 2.22, 7.9], [7.68, 5.53, 2.35], [1.33, 9.3, 1.58]], "Si": [[4.71, 8.01, 0.96], [6.14, 2.8, 3.5], [0.45, 0.8, 4.68], [8.82, 3.55, 10.18], [0.51, 6.11, 3.52], [1.9, 4.66, 1.32], [7.03, 1.62, 0.81], [5.26, 0.16, 7.44], [6.57, 6.05, 1.34], [0.55, 2.21, 0.64], [8.84, 2.59, 4.62], [6.74, 1.68, 6.33], [10.03, 9.03, 8.93], [9.95, 8.26, 3.57], [5.02, 10.66, 10.55], [4.53, 3.04, 8.27], [1.87, 1.79, 7.29], [9.94, 5.99, 8.42], [10.27, 1.34, 8.91], [5.73, 3.96, 10.29], [5.93, 5.78, 7.58], [8.18, 10.44, 7.97], [3.4, 2.35, 0.38], [0.48, 5.62, 6.29], [2.7, 10.61, 6.14], [4.78, 8.26, 8.65], [2.05, 7.9, 2.24], [2.05, 8.06, 7.14]]}}, "density": {"method": "The volume that VASP's r²SCAN+rVV10 gave after the learned potential's quench.", "known_error": "It was 4% from the measured density (root mean square) in 45 oxide glasses and dense films.", "g_per_cm3": 2.41}, "thermal_conductivity": {"method": "Calculated by the harmonic theory of Allen and Feldman, in r²SCAN+rVV10 without spin, by our plane-wave PAW DFT code. That relaxed the cell's atoms again at its volume, to 0.003 eV/Å, and found its force constants by perturbation theory, at 500 eV and Γ. They were interpolated to 4×4×4 wavevectors, with the long-ranged forces of the Born charges. A mode's diffusivity sums its couplings to the others by the heat flux, and we gave that sum's delta function a Gaussian's standard deviation of 1.9 meV, which is four spacings of the lower half of the modes. The modes have Bose–Einstein statistics, and the structure is frozen at every temperature. Anharmonicity, the long free paths of sound waves, any electrons' heat and a film's interfaces are left out.", "known_error": "It usually reads low, and it failed its check on films. For about 55 bulk oxide glasses at room temperature, it gave a median 0.8 of the measured value, and 0.65 to 1.1 for eight in ten. About a quarter of those were measured as diffusivities, which we multiplied by our own heat capacities. For 19 oxide and nitride films the median was 0.8 too, but that range was 0.5 to 1.6, and it predicted the changes between one laboratory's films no better than assuming none. In–Zn and In–Ga–Zn oxides read 0.45 to 0.75, and no oxide of Hf or Zr could be checked. Other temperatures are nearly unchecked, and the cold values can be much lower still, as Si₃N₄'s was at 100 K.", "at_300_k_w_per_m_k": 0.931, "along_x_y_and_z_at_300_k_w_per_m_k": [0.951, 0.831, 1.01], "by_temperature_w_per_m_k": {"100 K": 0.377, "150 K": 0.576, "200 K": 0.728, "250 K": 0.843, "300 K": 0.931, "400 K": 1.05, "500 K": 1.13, "600 K": 1.18}}, "dielectric_response": {"method": "Perturbation theory in r²SCAN+rVV10 by our DFT code, on a shifted 2×2×2 mesh, with the ions' part from the harmonic modes at Γ. One soft mode can dominate that part in a cell.", "known_error": "These weren't themselves checked against measurements. In 356 oxide cells both constants were a median 2% above those of a method in VASP, whose static constant erred by about 25% against measured oxides. That one was 1.6 to 1.8 times too high for five of nine films with much La or Zr, and only 0.4 to 0.6 of the four highest measured constants, those of Nb₂O₅, SrTa₂O₆, LaLuO₃ and a bismuth borate.", "electronic_dielectric_constant": 3.17, "static_dielectric_constant": 5.67, "mean_born_charges_e": {"B": 2.08, "N": -2.13, "O": -1.83, "Si": 3.16}}, "notes_on_the_results": {"caution": ["In this cell, as last relaxed in r²SCAN+rVV10 by our DFT code, boron has only two neighbours within 2 Å at 3 of 15 sites. The learned potential's fast quench often leaves such atoms, which a real glass needn't have. In r²SCAN+rVV10, cells with them typically have a harmonic mode at 1,800 to 2,100 cm⁻¹, which cells without them lack."]}, "run_times": ["r²SCAN+rVV10 relaxation, perturbation theory with a field and Allen–Feldman sums in our DFT code (102 atoms): 378 s on 16 vCPUs (AMD EPYC)."]}